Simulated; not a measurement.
{"formula": "SrMn2F6", "space_group": "P-31m", "property": "refractive index and optical absorption", "method": {"name": "r²SCAN+U by independent particles, moved to HSE06's gap, without excitons, local fields, phonons or spin–orbit coupling", "program": "dft", "known_error": "We have no test on magnets, and in our tests on 54 other crystals with direct gaps over 1.2 eV, it missed the refractive index measured below the gap by 3% on average."}, "notes": ["In a magnet one shift for all transitions is crude, and those within an ion's own shell, which colour many such crystals, are missing.", "The onsets share the error of HSE06's gap. We have no test on such salts of divalent manganese, and in our tests on ten ionic halides without moments, to which it gave 4 to 6 eV, HSE06 was 1.1 to 2.6 eV narrower than the measured band gap.", "The remaining notes are on the crystal's structure and ground state.", "In our tests on five chlorides and bromides, the gap in r²SCAN with a U was up to 1.5 eV too narrow. We have tested no fluoride, whose gap may be several eV too narrow.", "r²SCAN+U can choose the wrong magnetic order, or give one to a crystal that really has none."], "caution": "The crystal's structure or ground state is in some doubt; see the notes after the results.", "structure": {"cell": {"a": 5.555, "c": 5.147}, "sites": [["Sr", "1a", 0, 0, 0], ["Mn", "2d", "1/3", "2/3", 0.5], ["F", "6k", 0.3552, 0, 0.2803]], "relaxed_in": "r²SCAN+U (U = 1.7 eV on Mn)", "starting_structure": "a calculated one from the Alexandria database"}, "values": {"refractive_index_at_long_wavelengths": 1.45, "electronic_permittivity": 2.11, "refractive_index_at_589_nm": 1.46, "refractive_index_at_589_nm_by_polarisation": {"across c": 1.47, "along c": 1.45}, "birefringence_at_long_wavelengths": 0.014, "birefringence_at_589_nm": 0.015, "abbe_number": 80, "onset_of_direct_absorption_at_1_per_μm_eV": 5.99, "onset_above_band_gap_eV": 1.33, "onset_of_direct_absorption_at_10_per_μm_eV": 8.65, "direct_absorption_at_589_nm_per_μm": 0, "efficiency_of_an_ideal_solar_cell_0.5_μm_thick_by_direct_absorption_percent": 0.0}, "ground_state": {"method": "r²SCAN+U", "program": "dft", "energy_above_hull_meV_per_atom": 37, "magnetic_order": "ferromagnetic", "kind_of_order_is_decided_in_this_method": false}, "notes_on_the_results": {"notes": ["Every transition is moved up by 1.21 eV, which makes the least direct gap 4.86 eV, as in HSE06. The band gap in HSE06 is 4.66 eV, and without phonons nothing is absorbed between the two.", "The transition across r²SCAN+U's least direct gap, at Γ, is forbidden or nearly so: its Kane energy 2|p|²/m is under 0.01 eV. No transition at that point up to 3.0 eV higher has a mean Kane energy of 1 eV.", "Direct absorption that is under 1 per μm, but can still matter in a thick piece, begins at the least direct gap of 4.86 eV.", "Some polarisation reaches 1 per μm at 5.84 eV, and at 6.45 eV all of them do, a spread of 0.61 eV. By axis, it is first reached at 5.84 eV across c and 6.45 eV along c.", "Up to 12 eV, the mean ε₂, smoothed, has a peak of 1.9 at 10.4 eV.", "The remaining notes are on the crystal's structure and ground state.", "The magnetic order is undecided, since the lowest states are too close to rank with confidence.", "The gap depends on the order: in r²SCAN+U and on the same k-points, another state, with opposed spins and no net moment, has a gap that is 0.29 eV wider."]}, "run_times": {"this_property": ["HSE06 single point with band energies (9 atoms, 4×4×4 k-mesh, bands at 1 k-point, spin-polarised): 27 s on 16 vCPUs (AMD EPYC).", "r²SCAN+U single point with independent-particle optics, 2 runs (9 atoms, 384 k-points, spin-polarised): 45 s (1 k-point for the optics, 32 empty bands) and 10 min (45 empty bands) on 4 vCPUs (AMD EPYC).", "Together these used 52 vCPU-minutes."]}}